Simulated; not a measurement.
{"formula": "Cu2ZnAlSe4", "space_group": "I-42m", "property": "orbital make-up of the electronic states", "method": {"name": "r²SCAN, with Löwdin's projections of the states", "program": "our DFT code", "known_error": "In our tests on 61 crystals, our DFT code and VASP agreed within 0.05 eV on a centre and 1 point on a share nine times in ten, but another choice of orbitals often changes a share by 10 to 60% of itself, and typically moves a centre by 0.1 eV, or by 0.3 for an early metal's d and 0.7 for a metal's p."}, "notes": ["Our DFT code projects the states on free atoms' orbitals, made orthogonal by Löwdin's method, and our own script averages over energy, so counts and shares are approximate.", "A shell's centre is the mean energy of the middle 80% of its filled states, over all its element's atoms, and its marks are the means around their 10% and 90% points. Its count includes its share of the bonds, so a formally empty shell has one too.", "In our tests against measurement (in arXiv:1505.05245 and arXiv:2007.11150), r²SCAN put the d states of Zn and Cd 1.6 to 3.2 eV too high.", "Energies are from the Fermi level, and states are counted down to −12 eV, or −17 for Zn 3d, Al 3p and Se 4p. A shell may have gaps between its marks, so its centre is a mean and needn't be a level. Weight in a distant band can pull a mark far out, and the centre too.", "Densities of states are of both spins, and are converged to about 5%, except beside narrow peaks and in dips. Those at the Fermi level are averaged over about 0.1 eV, so beside a steep edge they take in its tail.", "The rest of the states lies in shells that aren't named, such as most elements' outer s, or in no orbital, as between the atoms. Most metals' empty p shells aren't projected on, so their neighbours' counts and shares take in part of that weight.", "These states are calculated without spin–orbit coupling, which would split Se 4p."], "structure": {"cell": {"a": 5.522, "c": 11.322}, "sites": [["Cu", "4d", 0, 0.5, 0.25], ["Zn", "2a", 0, 0, 0], ["Al", "2b", 0, 0, 0.5], ["Se", "8i", 0.2465, 0.2465, 0.3727]], "relaxed_in": "r²SCAN", "starting_structure": "a calculated one from the Alexandria database"}, "values": {"filled_shells": {"Cu 3d": {"electrons_per_atom": 9.7, "centre_eV": -1.96, "lower_mark_eV": -3.4, "upper_mark_eV": -0.7}, "Zn 3d": {"electrons_per_atom": 10.0, "centre_eV": -6.9, "lower_mark_eV": -7.0, "upper_mark_eV": -6.4}, "Al 3p": {"electrons_per_atom": 1.7, "centre_eV": null, "lower_mark_eV": null, "upper_mark_eV": -1.6}, "Se 4p": {"electrons_per_atom": 4.8, "centre_eV": -3.22, "lower_mark_eV": -5.5, "upper_mark_eV": -0.7}}, "states_at_the_fermi_level_per_eV_per_atom": 0.66, "mean_states_per_eV_per_atom_in_ranges_from_the_fermi_level": {"−1.5 to 0 eV": 0.92, "−0.3 to 0 eV": 0.72, "0 to 0.3 eV": 0.38, "0 to 1.5 eV": 0.083}, "shares_at_the_fermi_level_percent": {"Se 4p": 57, "Cu 3d": 39, "Al 3p": 1, "Zn 3d": 1, "the rest": 3}, "states_at_the_fermi_level_per_eV_per_atom_of_its_element": {"Cu 3d": 1.03, "Zn 3d": 0.027, "Al 3p": 0.04, "Se 4p": 0.75}}, "ground_state": {"method": "r²SCAN", "program": "our DFT code", "energy_above_hull_meV_per_atom": 13, "magnetic_order": "none"}, "notes_on_the_results": {"notes": ["Part of Al 3p lies far down, among the s bands, which pull its lower mark down to −13.4 eV, and can pull its centre too, which comes out at −6.51 eV, so neither is given as a value.", "Within 1.5 eV of the Fermi level the density of states, per eV and atom and averaged over about 0.1 eV, is highest (1.33) at −1.35 eV. It stays above half of that from −2.08 to −0.53 eV, which reaches beyond those 1.5 eV. Within 1.5 eV of the Fermi level it is lowest (0.000) at +1.25 eV."]}, "run_times": {"this_property": ["Our DFT code, r²SCAN single point with density of states (8 atoms, 7×7×7 k-mesh, 13×13×13 k-mesh for the density of states): 25 s on 16 vCPUs (AMD EPYC)."]}}